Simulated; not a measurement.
{"formula": "CaSc2MgZn4", "space_group": "R-3m", "property": "optical response and colour of a metal", "method": {"name": "r²SCAN", "program": "our DFT code", "known_error": "In our tests on 21 metals, its reflectance near 633 nm missed the measured one by 4 percentage points in the median, but by 19 to 28 in copper, TiN and AuAl₂, and in an earlier test by 38 in VN."}, "notes": ["The spectrum is that of independent particles, without local fields or spin–orbit coupling. The free electrons' damping isn't calculated, but taken as 0.1 eV. The transitions between bands are smeared by 0.1 eV, and their lifetimes, which would smooth peaks and dips, are left out.", "A reflectance is a flat surface's at normal incidence, and the colour is that of its mirror reflection in daylight. They and ε are means over polarisations. The film is free-standing and has that mean ε, and the sunlight is AM1.5G. The sphere is far smaller than the wavelength, and a value for a range is a mean over photon energy. The dip is the lowest clear local minimum from 390 to 750 nm, and its place is only rough.", "The lowest plasmon is taken as the first energy at which ε₁ rises through zero with an ε₂ under 2, or under 5 if that zero is sharp. The strongest peak of energy loss can lie far higher. Over 8 eV ε₁ often grazes zero, so the plasmon can be many eV wide, and another zero could have counted. Its energy hasn't been tested against measurement."], "values": {"unscreened_plasma_energy_of_free_electrons_eV": 4.61, "least_unscreened_plasma_energy_over_polarisations_eV": 4.48, "polarisation_of_plasmon_and_onset": "none, as they are those of the mean ε", "lowest_plasmon_eV": 12.32, "interband_onset_eV": null, "reflectance_percent": {"450 nm": 49, "550 nm": 51, "633 nm": 51, "650 nm": 51}, "permittivity_at_633_nm": {"ε1": -1.0, "ε2": 15}, "dip_in_reflectance": {"wavelength_nm": 450, "reflectance_percent": 49}, "interband_ε2": {"0.5 eV": 64, "0.75 eV": 36, "1 eV": 21, "1.25 eV": 15, "1.5 eV": 14, "2 eV": 15, "3 eV": 13, "5 eV": 6.0}, "plasmonic_quality_−ε1/ε2_at_633_nm": 0.07, "colour_CIELAB": {"L*": 77, "a*": -1, "b*": 1, "C*": 2}, "sunlight_absorbed_by_an_opaque_piece_percent": 40, "daylight_through_a_10_nm_film_percent": 29, "width_of_hyperbolic_range_eV": 0.0, "absorption_of_a_small_sphere_in_water_um2_per_um3": {"400 to 700 nm": 18, "700 to 1350 nm": 7.6}, "mean_interband_ε2_from_800_to_2500_nm": 26}, "structure": {"cell": {"a": 4.748, "c": 23.782}, "sites": [["Ca", "3a", 0, 0, 0], ["Sc", "6c", 0, 0, 0.2454], ["Mg", "3b", 0, 0, 0.5], ["Zn", "6c", 0, 0, 0.1255], ["Zn", "6c", 0, 0, 0.3818]], "relaxed_in": "r²SCAN", "starting_structure": "a calculated one from the Alexandria database"}, "ground_state": {"method": "r²SCAN", "program": "our DFT code", "energy_above_hull_meV_per_atom": 85, "magnetic_order": "none"}, "repeats": [{"of": "a metal's optical spectrum", "report": ["Where the record gives no value, any figure that this repeat has for it isn't a value either.", "Optical spectrum by independent particles, in VASP with r²SCAN, on the structure that r²SCAN relaxed in our DFT code, without local fields or spin–orbit coupling. It takes from our DFT code what the highest bands add to ε₁. The free electrons' damping isn't calculated, but taken as 0.1 eV. VASP smears the transitions by 0.25 eV, against 0.1 in our DFT code, so more of the lowest ones' absorption can show at 0.5 eV.", "The free electrons' plasma energy is 4.39 eV (4.2 across c and 4.7 along c). The plasmon is given for light polarised along c, where the crystal conducts best. That polarisation's ε₁ first rises through zero at 2.88 eV, but with an ε₂ of 12 that is too damped to count as a plasmon. The lowest zero that is sharp, or has little loss, is the plasmon at 12.38 eV.", "The transitions between bands give a mean ε₂ of 82 at 0.5 eV, 25 at 1 eV, 15 at 2 eV, 13 at 3 eV and 6.2 at 5 eV. For light polarised along c, their ε₂ is already over 1 at 0.3 eV, the lowest energy that is looked at, so no onset is given. A clear window, in which it stays under 1 just above the plasmon, is looked for only where the plasmon lies under 5 eV.", "At 633 nm (1.96 eV) the mean ε is −1.4 + 15i, so that −ε₁/ε₂ is 0.09, and a flat surface reflects 51%, as a mean over polarisations. By axis it reflects 50% across c and 53% along c, a contrast of 3 points.", "It reflects 50% at 450 nm, 51% at 550 nm and 51% at 650 nm, with a dip to 50% at 443 nm. In daylight that is a lightness L* of 77, with a* = 0 (red is positive and green negative) and b* = 1 (yellow is positive and blue negative), for a chroma of 1.", "An opaque piece absorbs 40% of sunlight (AM1.5G), and a free film 10 nm thick, with its ε averaged over directions, would pass 29% of daylight.", "A sphere of it in water, far smaller than the wavelength, has a cross-section for absorption, in μm² for each μm³, of 18 from 400 to 700 nm and 7.4 from 700 to 1350 nm, as means over photon energy. It has no strong, clear peak between 0.5 and 5 eV, but rises to 79 by 5 eV. The sphere's plasmon needs ε₁ near −3.5 and a small ε₂.", "From 800 to 2500 nm the transitions between bands give a mean ε₂ of 31. Within that range their ε₂ is 82 at 0.5 eV, 41 at 0.75 eV, 25 at 1 eV, 16 at 1.25 eV and 14 at 1.5 eV.", "From 2.88 eV to 3.03 eV, ε₁ is negative for one polarisation and positive for another. But to count as hyperbolic it has to be larger in size than ε₂ in both, and no such range is 0.05 eV wide. Within that stretch it comes nearest at 2.96 eV, where ε is −3.2 + 14i across c and 0.21 + 12i along c.", "These values are from the mean of the spectra on several k-meshes, whose plasma energies are 4.3, 4.4 and 4.5 eV."]}], "notes_on_the_results": {"notes": ["The free electrons' plasma energy is 4.61 eV (4.5 across c and 4.9 along c). With the transitions between bands, the lowest plasmon lies at 12.32 eV, where the mean ε₁ rises through zero and ε₂, with the free electrons' part, is 0.37.", "The mean ε₂ of the transitions between bands is already over 1 at 0.3 eV, the lowest energy that is looked at, so no onset is given. A clear window, in which it stays under 1 just above the plasmon, is looked for only where the plasmon lies under 5 eV.", "At 633 nm, depending on the polarisation, it reflects 50% across c and 52% along c, a contrast of 2 points.", "The absorption of a small sphere of it in water has no strong, clear peak between 0.5 and 5 eV, but rises to 78 μm² per μm³ by 5 eV. The sphere's plasmon needs ε₁ near −3.5 and a small ε₂.", "From 2.77 eV to 3.16 eV, ε₁ is negative for one polarisation and positive for another. But to count as hyperbolic it has to be larger in size than ε₂ in both, and no such range is 0.05 eV wide. Within that stretch it comes nearest at 3.04 eV, where ε is −3.6 + 14i across c and 1.4 + 13i along c."]}, "run_times": {"this_property": ["Our DFT code, r²SCAN single point with independent-particle optics (8 atoms, 500 k-points, 107 bands, k·p interpolation between the k-points): 1.9 min on 4 vCPUs (Intel Xeon)."]}}